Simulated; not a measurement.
{"formula": "Na2Ni3(PO4)2(OH)2", "space_group": "C2/m", "property": "relaxed structure and formation energy", "method": {"name": "r²SCAN+U (U = 2.4 eV on Ni)", "program": "dft", "known_error": "On oxides and halides with a U in our tests, it missed measured formation enthalpies by 0.03 eV per atom and volumes by 1% on average. Its competing phases and elements may have used any of our builds. Put on one zero, their energies agreed within 0.13 meV per atom in nine of ten, but about one magnetic run in fifty ended in another state."}, "notes": ["A learned potential took the relaxation's first steps, and DFT finished it. No distortion of lower symmetry was looked for, except any that an order of spins or orbitals brings, so the crystal may be unstable against one.", "The hull is built from a list of measured and predicted phases of these elements, in the same method. Most of those were relaxed by a learned potential and then loosely by DFT, which in a few left the potential's cell as it was.", "The energies of the metals with a U, and of O₂, F₂ and Cl₂, each have a shift that is fitted to measured formation enthalpies.", "A label such as Ni1 counts that element's sites, in the structure's order.", "The formation energy is relative to bcc Na, Ni's fitted energy, H₂ molecules, black P (measured enthalpies usually start from red P or else from white P, which lies higher) and O₂'s fitted energy.", "Our list of phases has no other structure of this formula, so none was compared.", "Its gap is called direct or indirect in the zone of the magnetic cell, which is twice as large as the crystal's primitive cell and folds its bands.", "In our tests on oxides of divalent Mn or Ni, the gap in r²SCAN with a U was mostly too narrow, by up to 1.8 eV.", "r²SCAN+U can choose the wrong magnetic order, or give one to a crystal that really has none."], "structure": {"cell": {"a": 14.238, "b": 5.679, "c": 4.941, "beta": 104.07}, "sites": [["Na", "4i", 0.2325, 0, 0.2863], ["Ni", "2a", 0, 0, 0], ["Ni", "4h", 0, 0.2677, 0.5], ["H", "4i", 0.1426, 0, 0.7534], ["P", "4i", 0.3742, 0, 0.9032], ["O", "4i", 0.0722, 0, 0.7113], ["O", "4i", 0.2639, 0, 0.8059], ["O", "4i", 0.4046, 0, 0.2277], ["O", "8j", 0.0881, 0.2749, 0.2173]], "relaxed_in": "r²SCAN+U (U = 2.4 eV on Ni)", "before_relaxation": {"source": "a calculated one from the Materials Project", "space_group": "C2/m", "cell": {"a": 14.478, "b": 5.743, "c": 4.985, "beta": 103.93}, "sites": [["Na", "4i", 0.2351, 0, 0.2843], ["Ni", "2a", 0, 0, 0], ["Ni", "4h", 0, 0.2682, 0.5], ["H", "4i", 0.1402, 0, 0.7524], ["P", "4i", 0.3762, 0, 0.9038], ["O", "4i", 0.0705, 0, 0.711], ["O", "4i", 0.2668, 0, 0.8094], ["O", "4i", 0.4071, 0, 0.2289], ["O", "8j", 0.0868, 0.2747, 0.2173]]}}, "values": {"formation_energy_eV_per_atom": -1.935, "energy_above_hull_meV_per_atom": 0, "band_gap_eV": 4.02, "gap_is_direct": false, "least_direct_gap_eV": 4.05, "density_g_per_cm3": 3.82, "volume_Å3_per_atom": 10.2, "magnetic_order": "antiferromagnetic", "kind_of_order_is_decided_in_this_method": true, "net_moment_μB_per_formula_unit": 0.0, "dimensions_of_bonding": 3, "is_polar": false, "nearest_neighbours_Å": {"H–O": 0.97, "P–O": 1.53, "Ni–O": 1.95, "Na–O": 2.5}, "neighbours": {"Na": "7 O (5 at 2.50 to 2.54 and 2 at 2.88 Å) [1 more O at 3.18 Å]", "Ni1": "6 O (2 at 1.95 and 4 at 2.12 Å) [NiO₆ octahedron, angles 85 to 95°]", "Ni2": "6 O (2 at 1.98, 2 at 2.09 and 2 at 2.12 Å) and 1 Ni at 2.64 Å [NiO₆ octahedron, angles 80 to 103°]", "H": "1 O at 0.97 Å, facing 1 O at 1.68 Å (O–H···O 177°)", "P": "4 O (1 at 1.53 and 3 at 1.56 Å)", "O1": "1 H at 0.97 Å and 3 Ni (1 at 1.95 and 2 at 1.98 Å)", "O2": "1 P at 1.53 Å and 4 Na (1 at 2.50, 1 at 2.52 and 2 at 2.88 Å)", "O3 and O4": "1 P at 1.56 Å, 2 Ni at 2.09 to 2.12 Å and 1 Na at 2.54 Å"}, "shortest_distances_of_other_pairs_Å": {"Na–P": 3.08, "Na–Ni": 3.27, "Na–Na": 3.5}, "lowest_mixture_of_other_formulas": [{"formula": "NaNiPO4", "space_group": "Pnma", "share_of_atoms": 0.737, "formation_energy_eV_per_atom": -2.202, "structure_is_from": "the Materials Project"}, {"formula": "Ni(OH)2", "space_group": "P-3m1", "share_of_atoms": 0.263, "formation_energy_eV_per_atom": -1.164, "structure_is_from": "the Materials Project"}], "energy_above_that_mixture_meV_per_atom": -7}, "notes_on_the_results": {"notes": ["Through its 7 O, Na shares edges with 4 Na, 1 Ni and 3 P, and corners with 4 Na, 4 Ni and 1 P. Through its 6 O, Ni1 shares edges with 2 Na and 4 Ni, and corners with 4 P. Through its 6 O, Ni2 shares edges with 4 Ni, and corners with 4 Na and 4 P. Through its 4 O, P shares edges with 3 Na, and corners with 1 Na and 6 Ni.", "The relaxed crystal is itself among the listed phases, one from the Materials Project, and the Materials Project or the COD lists a sample in its space group.", "Occupations of the d shells' natural orbitals, out of 1 for each spin, with U = 2.4 eV on Ni: Ni1, majority 1.00 × 4, 0.99 and minority 1.00 × 3, 0.16, 0.11; Ni2, majority 1.00 × 4, 0.99 and minority 1.00 × 2, 0.99, 0.15, 0.12."]}, "run_times": {"relaxation_and_ground_state": ["r²SCAN+U single point, 9 runs (19 atoms): from 7 s (48 k-points, light settings) to 22 s (48 k-points, spin-polarised, light settings) on 4 vCPUs (AMD EPYC), summing to 2.4 min.", "r²SCAN+U single point, 13 runs (spin-polarised): from 9 s (38 atoms, 24 k-points, light settings) to 34 s (38 atoms, 128 k-points) on 16 vCPUs, summing to 3.2 min.", "r²SCAN+U relaxation (19 atoms, 48 k-points, spin-polarised, 6 steps): 14 s on 16 vCPUs (AMD EPYC).", "r²SCAN+U single point with band energies, 2 runs (38 atoms, 128 k-points, spin-polarised): 76 s (bands at 47 k-points) and 2.3 min (bands at 114 k-points) on 16 vCPUs (AMD EPYC).", "Together these used 2.0 vCPU-hours."]}}